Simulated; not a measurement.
{"formula": "MnCoSb", "space_group": "F-43m", "property": "magnetic ground state among collinear orders", "method": {"name": "r²SCAN", "program": "dft", "known_error": "On metals of V to Ni other than oxides and halides in our tests, it told rightly whether a magnet has a net moment or is an antiferromagnet in 82 of 96, made strong magnets' net moments 14% too large on average, and gave moments to 13 of 22 that have no magnetic order. Its competing phases and elements may have used one too. Put on one zero, their energies agreed within 0.13 meV per atom in nine of ten, but about one magnetic run in fifty ended in another state."}, "notes": ["The moments are spins alone, and a site's is that within a sphere whose radius is about 0.4 of its atom's shortest bond.", "The values with spin–orbit coupling rest on a further run, with no atom moved and the spins started along c. All the others leave it out.", "The polarisation is averaged over about 0.1 eV.", "Moments that are too large can reverse the polarisation's sign, as they do in iron.", "r²SCAN puts the magnetic metals Cr, Fe and Co too low in energy beside many of their compounds, so one that has been made can seem unstable, most of all where that element is among its competing phases.", "In our tests r²SCAN made most magnetic metals' net moments too large, a few by over half. A weak moment can be several times too large, and even a large one may not be real.", "r²SCAN's large moments on Mn made several metals' volumes over 5% too large in our tests."], "caution": "Some of these results are doubtful; see the notes after them.", "values": {"magnetic_order": "ferrimagnetic", "kind_of_order_is_decided_in_this_method": true, "net_moment_μB_per_formula_unit": 3.12, "magnetisation_T": 0.73, "site_moments_μB": {"Mn": 3.68, "Co": -0.52, "Sb": -0.05}, "spin_polarisation_at_fermi_level_percent": 68, "with_spin_orbit": {"sizes_of_spin_moments_μB": {"Mn": 3.68, "Co": 0.52}, "net_spin_moment_μB_per_formula_unit": 3.12}, "without_it_on_the_same_k_points": {"sizes_of_spin_moments_μB": {"Mn": 3.68, "Co": 0.52}, "net_spin_moment_μB_per_formula_unit": 3.12}, "list_of_orders": [{"order": "parallel spins on Mn with Co opposed", "energy_meV_per_magnetic_atom": 0}, {"order": "spins opposed in half of the Mn–Mn pairs at 4.13 Å and 1/6 at 5.85 Å", "energy_meV_per_magnetic_atom": 25}, {"order": "spins opposed in half of the Mn–Mn pairs at 4.13 Å and 2/3 at 5.85 Å", "energy_meV_per_magnetic_atom": 27}, {"order": "spins opposed in half of the Mn–Mn pairs at 4.13 Å and all at 5.85 Å", "energy_meV_per_magnetic_atom": 38}]}, "measured": ["Measured: saturation moment per atom 1.4 μB (C1b).", "Measured: saturation moment per atom 1.33 μB (C1b)."], "structure": {"cell": {"a": 5.845}, "sites": [["Mn", "4a", 0, 0, 0], ["Co", "4c", 0.25, 0.25, 0.25], ["Sb", "4b", 0.5, 0.5, 0.5]], "relaxed_in": "r²SCAN", "starting_structure": "a calculated one from the Materials Project"}, "ground_state": {"method": "r²SCAN", "program": "dft", "energy_above_hull_meV_per_atom": 48}, "notes_on_the_results": {"notes": ["By their coarse meshes of k-points, the list's energies can be several meV off.", "The crystal lies 48 meV per atom above another structure of this formula, one from the Materials Project in space group Fm-3m.", "Spins are opposed in all of the Co–Mn pairs at 2.53 Å.", "This is the lowest state found from nine collinear starts. The list's distances and energies, per Mn or Co atom, are from rougher runs with fewer k-points, on the structure relaxed from parallel spins. With the two compared states relaxed and with the full k-points, the best other state whose large spins aren't parallel lies 9.3 meV per Mn or Co atom higher. The best other state turns over less often than the simplest orders do, as with two layers up and two down. Against parallel spins, one of the simplest lies at +33 meV per Mn or Co atom with the full k-points, and any that had only a rougher run may lie lower. The list leaves out further states, from +38 up.", "It isn't a half-metal: the minority spin has a gap of 0.80 eV, but the Fermi level lies 0.27 eV below it."]}}